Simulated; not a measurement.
{"step": "MoF* → Mo* + F*", "face": "tetragonal MoSi₂(112)", "about": "Part of a network of reactions for the thermal atomic layer deposition of MoSi2 on itself. The slab was cut from the crystal at rev-vdW-DF2's lattice (a = 3.215, c = 7.867 Å), and is 8.3 Å thick, with its lowest 57% of atoms held and Si outermost. In rev-vdW-DF2 it had the lowest surface energy of 19 endings of 9 low-index faces that aren't polar, each in its smallest cell, at chemical potentials midway between those of the film's equilibria with its two neighbouring solids. In rev-vdW-DF2's tests of this slab with Cl, CO and an adatom, a finer k-mesh than the energies' moved an energy of adsorption by up to 0.02 eV (1.8%), a wider cell (where the site was the same) by 0.03 eV (2.3%), and more held layers by 0.09 eV (7.4%), where the percentages are of those energies' mean size. Its outer atoms shift off their symmetric places, in patterns that lie within 0.02 eV a cell of one another. The film is taken to be this form of the crystal, though it may grow in another, or be amorphous.", "method": "Plane-wave PAW DFT in our DFT code. rev-vdW-DF2 made the structures and vibrations, from starts that learned potentials proposed, and r²SCAN+rVV10, optB88-vdW and RPBE are single points on those structures. optB88-vdW is close kin to rev-vdW-DF2, so their agreement shows little, and RPBE has no dispersion, so it binds large fragments too weakly. A star marks what is adsorbed. Each fragment is alone in its cell on a clean face, where a film that grows is crowded and rough. Energies are electronic, with no zero-point energy unless they say so. The slab is Mo24Si60, with its lowest 48 atoms held, in a cell of 1.24 nm² by 25 Å, with a dipole correction. Its k-mesh is 2×2 shifted for structures and 3×3 for energies, which are extrapolated from a Gaussian smearing of 0.2 eV. Each energy had a search for lower electronic states. rev-vdW-DF2's also tested for a magnet, and the other methods have spin only where it found one. Wavenumbers are with the slab held still, so by the reduced mass the stretch of a bond to one of its atoms is too low, by up to about half where that atom is much the lighter. Reactants and products are each at their lowest found, and apart, from runs that aren't among those timed here. Atoms count as bonded within 1.22 times the sum of their covalent radii plus 0.1 Å, and hollows of different stacking aren't told apart.", "search": "The learned potential PET-MAD began 18 scans and 40 guesses with the bonds half made, and refined the lowest, which it also tried at 24 other places. Another learned potential climbed from 32 copies of the lowest tops. DFT tried 4 of the lowest paths, and a lower one may exist. Moves between sites and conformers are taken to be faster than the step. One calculator jumped between all these structures, which is the likely cause of any warning on its trajectory's energy.", "known_errors": ["Against 15 barriers of small molecules on Ru, Rh, Ir and NiAl, derived from measurements (three are those of functionals that match molecular beams, one of them RPBE), the mean absolute error was 0.41 eV (46% of the mean size) in rev-vdW-DF2, 0.50 (55%) in r²SCAN+rVV10, 0.35 (39%) in optB88-vdW and 0.16 (18%) in RPBE. On average rev-vdW-DF2 put the 7 from the gas 0.56 eV (77%) too low, the 5 splittings on the surface 0.29 eV (31%) too low and the 3 recombinations 0.28 eV (22%) too high. In rev-vdW-DF2, 29 differences between them of over 0.2 eV (0.87 on average) were 58% off, and 86% had the right sign. So rev-vdW-DF2 missed our pass mark (0.2 eV and 25%, with differences under 50% off and 85% right in sign). RPBE met it. Trends between faces are barely tested. No measured case had a halogen, a precursor or a large ligand, or was on Mo or a silicide.", "In all 26 whole reactions that were checked against tabulated enthalpies (of metal halides, carbonyls and RuO₄), all four methods put the way from the gaseous precursor to the film too far uphill, by a mean 1.6 to 1.9 eV a molecule (47% to 57% of the mean size). Their spread doesn't show this error, and how it's shared among the steps is unknown.", "A random 162 steps were searched again on PET-MAD alone, about three times as hard and from another seed. In rev-vdW-DF2 its top was over 0.1 eV lower (about 14% of a typical barrier) in 24, and that much higher in 11. Only 10 of the lower ones were converged saddles that lead to the products, and those were at most 0.5 eV lower.", "As a test of the program alone, VASP made r²SCAN+rVV10 single points on the same structures for 1099 steps of smaller fragments without spin. Its barriers differed from our DFT code's by a mean 0.004 eV (0.6% of their mean size), and by at most 0.03."], "outcome": "The top is a saddle that was converged on DFT's forces, with a negative curvature along its mode. DFT relaxations from its two sides gave the structures before and after it. Those could stop at 0.05 eV/Å, so either may be a shelf and no true minimum.", "top_above_the_reactants_eV": {"rev-vdW-DF2": 0.64, "r²SCAN+rVV10": 0.63, "optB88-vdW": 0.65, "RPBE": 0.72, "range": "0.09 eV, 14% of their mean size (0.02 eV without RPBE)"}, "reaction_energy_eV": {"rev-vdW-DF2": 0.08, "r²SCAN+rVV10": 0.02, "optB88-vdW": 0.08, "RPBE": 0.11, "range": "0.09 eV, of values near zero (0.06 eV without RPBE)", "signs": "too near zero to tell"}, "rates": {"about": "By transition-state theory, at kT/h over the highest in free energy of the top and the two sides, with no tunnelling, diffusion or count of equivalent paths. Where two fragments meet, a constant is per site, and is to be multiplied by both coverages. The adsorbate's atoms vibrate harmonically on a rigid slab, with imaginary modes and those under 50 cm⁻¹ raised to that, which understates the entropy of what is loosely bound.", "°C": [200, 300, 400], "forward": {"rev-vdW-DF2_zero_point_change_to_the_top_eV": -0.01, "rev-vdW-DF2_prefactor_over_the_top_at_300_°C_per_s": "1.7e+12", "log10_rate_constant_per_s": {"rev-vdW-DF2": [5.5, 6.7, 7.5], "r²SCAN+rVV10": [5.7, 6.8, 7.6], "optB88-vdW": [5.4, 6.6, 7.4], "RPBE": [4.7, 6.0, 6.9], "range": [1.0, 0.8, 0.7], "range_without_RPBE": [0.3, 0.2, 0.2]}}, "backward": {"rev-vdW-DF2_zero_point_change_to_the_top_eV": -0.02, "rev-vdW-DF2_prefactor_over_the_top_at_300_°C_per_s": "3.7e+12", "log10_rate_constant_per_s": {"rev-vdW-DF2": [6.8, 7.8, 8.6], "r²SCAN+rVV10": [6.3, 7.4, 8.2], "optB88-vdW": [6.6, 7.7, 8.4], "RPBE": [6.2, 7.3, 8.1], "range": [0.6, 0.5, 0.5], "range_without_RPBE": [0.5, 0.4, 0.4]}}}, "in_rev-vdW-DF2": {"apart": {"MoF*": "Mo to 2 Mo and 5 Si", "Mo*": "Mo to 2 Mo and 5 Si", "F*": "F to 1 Si"}, "along_the_path": {"before": {"eV_against_the_top_on_the_structures_mesh": -0.64, "parting_Mo1–F2_Å": 1.89, "bonded": "Mo to 2 Mo and 5 Si"}, "top": {"eV_against_the_top_on_the_structures_mesh": 0.0, "parting_Mo1–F2_Å": 2.05, "bonded": "Mo to 2 Mo and 5 Si; F to 1 Si"}, "after": {"eV_against_the_top_on_the_structures_mesh": -0.24, "parting_Mo1–F2_Å": 3.14, "bonded": "Mo to 2 Mo and 5 Si; F to 1 Si"}}, "at_the_top": {"bonds_to_the_slab_Å": {"Mo1–Si(s)": [2.47, 2.49, 2.49, 2.52, 2.52], "Mo1–Mo(s)": [3.16, 3.27], "F2–Si(s)": [2.19]}, "own_bonds_Å": {"Mo1–F2": 2.05}, "bader_charge_e": -0.34, "bader_charges_e": {"Mo1": 0.38, "F2": -0.72}, "work_function_eV": {"clean": 4.58, "with_it": 4.64}, "d_band_centre_of_the_bonded_atoms_when_clean_eV": -0.28, "largest_move_of_a_slab_atom_Å": 0.31, "wavenumbers_cm-1": "169i 119 166 185 226 454", "structure_Å": "Mo1 0.00 0.00 0.72; F2 -1.49 0.50 2.05; Si(s) 0.11 0.00 -1.77; Mo(s) -0.69 2.45 -1.15; Mo(s) 2.56 -0.77 -1.15; Si(s) -1.51 -1.60 -0.50; Si(s) 1.70 1.50 -0.31; Si(s) -2.22 0.83 0.01; Si(s) 0.90 -2.26 0.06"}}, "run_times": ["a search for a fragment's poses with the learned potential PET-MAD (86 atoms): 190 s on 16 vCPUs (AMD EPYC).", "a search for a step's saddles with the learned potential PET-MAD (86 atoms): 1,121 s on 16 vCPUs (AMD EPYC).", "rev-vdW-DF2 search for a saddle and its ends in our DFT code, with the learned potential PET-MAD choosing the steps, 2 runs (86 atoms): 333 to 839 s each on 16 vCPUs (AMD EPYC).", "rev-vdW-DF2 relaxation of a slab in our DFT code (84 atoms): 23 s on 16 vCPUs (AMD EPYC).", "rev-vdW-DF2 single point on a slab in our DFT code, with a search for lower electronic states, 3 runs (84 to 86 atoms): 16 to 213 s each on 16 vCPUs (AMD EPYC).", "r²SCAN+rVV10 single point on a slab in our DFT code, with a search for lower electronic states, 2 runs (84 to 86 atoms): 92 to 157 s each on 16 vCPUs (AMD EPYC).", "optB88-vdW single point on a slab in our DFT code, with a search for lower electronic states, 2 runs (84 to 86 atoms): 29 to 40 s each on 16 vCPUs (AMD EPYC).", "RPBE single point on a slab in our DFT code, with a search for lower electronic states, 2 runs (84 to 86 atoms): 37 to 41 s each on 16 vCPUs (AMD EPYC).", "searches for saddles and their ends with a learned potential, and not DFT (86 atoms): 24 s on one shared H100.", "rev-vdW-DF2 force constants of an adsorbate by finite differences in our DFT code (86 atoms): 150 s on 16 vCPUs (AMD EPYC)."]}